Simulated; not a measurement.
{"formula": "Ca3MgNi2", "space_group": "C2/m", "property": "orbital make-up of the electronic states", "method": {"name": "r²SCAN+rVV10, with Löwdin's projections of the states", "program": "our DFT code", "known_error": "In our tests on 61 crystals, our DFT code and VASP agreed within 0.05 eV on a centre and 1 point on a share nine times in ten, but another choice of orbitals often changes a share by 10 to 60% of itself, and typically moves a centre by 0.1 eV, or by 0.3 for an early metal's d and 0.7 for a metal's p."}, "notes": ["Our DFT code projects the states on free atoms' orbitals, made orthogonal by Löwdin's method, and our own script averages over energy, so counts and shares are approximate.", "A shell's centre is the mean energy of the middle 80% of its filled states, over all its element's atoms, and its marks are the means around their 10% and 90% points. Its count includes its share of the bonds, so a formally empty shell has one too.", "Energies are from the Fermi level, and states are counted down to −12 eV. A shell may have gaps between its marks, so its centre is a mean and needn't be a level. Weight in a distant band can pull a mark far out, and the centre too.", "Densities of states are of both spins, and are converged to about 5%, except beside narrow peaks and in dips. Those at the Fermi level are averaged over about 0.1 eV, so beside a steep edge they take in its tail.", "The rest of the states lies in shells that aren't named, such as most elements' outer s, or in no orbital, as between the atoms. Most metals' empty p shells aren't projected on, so their neighbours' counts and shares take in part of that weight.", "The empty d shell of Ca is projected on for the shares, and not for the counts.", "The d shell of Ca is wide enough to take in part of the neighbours' states, so its weight at the Fermi level can be too high."], "values": {"filled_shells": {"Ni 3d": {"electrons_per_atom": 9.1, "centre_eV": -1.68, "lower_mark_eV": -2.6, "upper_mark_eV": -0.7}}, "states_at_the_fermi_level_per_eV_per_atom": 0.6, "mean_states_per_eV_per_atom_in_ranges_from_the_fermi_level": {"−1.5 to 0 eV": 1.27, "−0.3 to 0 eV": 0.68, "0 to 0.3 eV": 0.57, "0 to 1.5 eV": 0.76}, "shares_at_the_fermi_level_percent": {"Ca 3d": 36, "Ni 3d": 29, "the rest": 36}, "states_at_the_fermi_level_per_eV_per_atom_of_its_element": {"Ca 3d": 0.43, "Ni 3d": 0.52}}, "structure": {"cell": {"a": 17.263, "b": 3.927, "c": 10.709, "beta": 118.31}, "sites": [["Ca", "4i", 0.0895, 0, 0.3957], ["Ca", "4i", 0.1066, 0, 0.995], ["Ca", "4i", 0.3525, 0, 0.2651], ["Mg", "4i", 0.2933, 0, 0.7228], ["Ni", "4i", 0.2585, 0, 0.9495], ["Ni", "4i", 0.2687, 0, 0.4634]], "relaxed_in": "r²SCAN+rVV10", "starting_structure": "a calculated one from the Alexandria database"}, "ground_state": {"method": "r²SCAN+rVV10", "program": "our DFT code", "energy_above_hull_meV_per_atom": 42, "magnetic_order": "none"}, "notes_on_the_results": {"notes": ["Within 1.5 eV of the Fermi level the density of states, per eV and atom and averaged over about 0.1 eV, is highest (1.97) at −1.40 eV. It stays above half of that from −2.78 to −0.58 eV, which reaches beyond those 1.5 eV. Within 1.5 eV of the Fermi level it is lowest (0.54) at +0.10 eV."]}, "run_times": {"this_property": ["Our DFT code, r²SCAN+rVV10 single point with density of states, 2 runs (12 atoms, 10×10×10 k-mesh, 18×18×18 k-mesh for the density of states): 4.3 to 4.5 min each on 16 vCPUs (AMD EPYC).", "Of these, the runs added for the analysis of the shells (methods run: r²SCAN+rVV10) used 73 vCPU-minutes.", "Of these, the runs added for the analysis of the Fermi level (methods run: r²SCAN+rVV10) used 69 vCPU-minutes.", "A calculation may also rest on runs that weren't added for it."]}}